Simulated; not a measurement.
{"formula": "C13H14N4S", "space_group": "Pc", "property": "Bader charges", "method": {"name": "r²SCAN+rVV10, with Bader's analysis of the density", "program": "our DFT code", "known_error": "In our tests on over 100 crystals, our DFT code's and VASP's mean charges of an element differed by 0.01 e in the median, and by about 0.3 e at most, in perchlorates, where our DFT code's match a calculation with all the electrons."}, "notes": ["Sites are numbered by element in the order of the structure's list, and are given only where an element's atoms differ by 0.05 e or more.", "A Bader charge is not an oxidation state: in a salt it's usually smaller, and in an alloy it also counts how the atoms share the space.", "Our own script averages the atoms' charges, and gives any maximum of the density on a bond between two like atoms of a non-metal or metalloid to those atoms.", "The remaining notes are on the crystal's structure and ground state.", "In a crystal of molecules, the gap in r²SCAN+rVV10 was typically 35 to 45% narrower than by G₀W₀ in our tests."], "values": {"mean_charges_e": {"C": 0.27, "H": 0.13, "N": -1.31, "S": -0.12}, "charges_of_unlike_sites_e": {"C1": 0.38, "C2": 0.83, "C3": 0.38, "C4": 0.53, "C5": -0.01, "C6": 0.54, "C7": -0.05, "C8": 0.55, "C9": -0.04, "C10": 0.54, "C11": -0.03, "C12": -0.05, "C13": -0.01, "H1": 0.05, "H2": 0.05, "H3": 0.07, "H4": 0.06, "H5": 0.49, "H6": 0.48, "H7": 0.08, "H8": 0.09, "H9": 0.07, "H10": 0.07, "H11": 0.08, "H12": 0.06, "H13": 0.07, "H14": 0.06}, "mean_basin_volumes_Å3": {"C": 9.9, "H": 5.9, "N": 15.1, "S": 29.6}}, "structure": {"cell": {"a": 6.831, "b": 9.074, "c": 10.373, "beta": 108.58}, "sites": [["C", "2a", 0, 0.0042, 0], ["C", "2a", 0.0675, 0.2425, 0.4253], ["C", "2a", 0.1461, 0.4785, 0.335], ["C", "2a", 0.2323, 0.3549, 0.0395], ["C", "2a", 0.2987, 0.4408, 0.9508], ["C", "2a", 0.4109, 0.1565, 0.7563], ["C", "2a", 0.5104, 0.4472, 0.9723], ["C", "2a", 0.5606, 0.2856, 0.1624], ["C", "2a", 0.5834, 0.2097, 0.7278], ["C", "2a", 0.6108, 0.013, 0.93], ["C", "2a", 0.643, 0.3689, 0.0798], ["C", "2a", 0.7772, 0.1596, 0.8052], ["C", "2a", 0.7934, 0.06, 0.9103], ["H", "2a", -0.0106, 0.4859, 0.8258], ["H", "2a", 0.0681, 0.3487, 0.026], ["H", "2a", 0.1068, 0.0956, 0.0367], ["H", "2a", 0.1747, 0.494, 0.7401], ["H", "2a", 0.2044, 0.0492, 0.3903], ["H", "2a", 0.2349, 0.2662, 0.2914], ["H", "2a", 0.2574, 0.195, 0.6985], ["H", "2a", 0.5716, 0.5129, 0.9065], ["H", "2a", 0.5657, 0.2889, 0.6465], ["H", "2a", 0.617, 0.0656, 0.5102], ["H", "2a", 0.6596, 0.2234, 0.2478], ["H", "2a", 0.8085, 0.3724, 0.0997], ["H", "2a", 0.9143, 0.1981, 0.7837], ["H", "2a", 0.9798, 0.052, 0.5879], ["N", "2a", 0.0982, 0.0958, 0.4302], ["N", "2a", 0.1578, 0.3192, 0.3483], ["N", "2a", 0.358, 0.2785, 0.1433], ["N", "2a", 0.423, 0.0586, 0.8548], ["S", "2a", 0.9244, 0.3266, 0.5107]], "relaxed_in": "r²SCAN+rVV10", "starting_structure": "a measured one from the Crystallography Open Database"}, "ground_state": {"method": "r²SCAN+rVV10", "program": "our DFT code", "energy_above_hull_meV_per_atom": 192, "magnetic_order": "none"}, "run_times": {"this_property": ["Our DFT code, r²SCAN+rVV10 single point with Bader charges (64 atoms, 60 k-points): 33 s on 16 vCPUs (AMD EPYC)."]}}